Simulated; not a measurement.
{"formula": "TiSe2", "space_group": "P-3m1", "property": "the elastic constants, and the bulk, shear and Young's moduli, in a hybrid", "method": {"name": "small strains in a hybrid, starting from the crystal as relaxed in HSEsol", "program": "dft", "run_in": "HSEsol", "as_run": ["The DFT code strained the relaxed crystal in HSEsol. Its stresses are corrected for a coarse k-mesh by runs of r²SCAN. r²SCAN has next to no gap there, so that correction is rough."], "by_quantity": ["bulk modulus: HSEsol, Hill's mean"], "in_general": "The crystal is strained slightly along each independent direction, in the hybrid that relaxed it and its own magnetic order. Each cell's atoms are relaxed on a coarse k-mesh, and r²SCAN's change of stress on a fine one corrects for that, except in a magnetic or correlated insulator, or where a strain nearly closes r²SCAN's gap. The moduli are Hill's means at 0 K. The DFT code relaxes the crystal and each strained cell's atoms, and gives the stresses. Our own scripts combine them and fit the constants.", "caveats": ["Those differ slightly, which adds to the error of any difference between the runs, and can by itself fail a check."]}, "caution": "Some of these results are doubtful; see the notes after them.", "values": {"bulk_modulus_in_GPa": 31, "shear_modulus_in_GPa": 23, "Young's_modulus_in_GPa": 55}, "structure": {"cell": {"a": 3.494, "c": 6.14}, "sites": [["Ti", "1a", 0, 0, 0], ["Se", "2d", "1/3", "2/3", 0.2471]], "relaxed_in": "HSEsol", "starting_structure": "a measured one from the Crystallography Open Database"}, "notes_on_the_results": {"notes": ["The DFT code strained the relaxed crystal in HSEsol. Its stresses are corrected for a coarse k-mesh by runs of r²SCAN. r²SCAN has next to no gap there, so that correction is rough.", "Elastic constants in GPa (atoms relaxed under strains of about 2%, x along a and y in the plane of a and b): C₁₁ = 119, C₁₂ = 24.9, C₁₃ = 7.5, C₃₃ = 28.2, C₄₄ = 10.9, C₁₄ = −3.1.", "A polycrystal, by Hill's mean: bulk modulus 30.8 GPa, shear modulus 23.1 GPa, Young's modulus 55.4 GPa, Poisson's ratio 0.20. The crystal is so anisotropic that the mean is only a rough guide, since Reuss's and Voigt's bounds put the bulk modulus between 23.1 and 38.4 GPa and the shear modulus between 17.3 and 28.8 GPa.", "With 576 k-points on the coarse mesh in place of 375, the bulk and shear moduli are 31.0 and 23.8 GPa, and single strains' stiffnesses move by up to 7%.", "Held at the hybrid's lattice and not its own, and with its atoms relaxed, r²SCAN gives a bulk modulus of 40.9 GPa and a shear modulus of 25.2 GPa."], "on_the_method": {"caveats": ["With 576 k-points on the coarse mesh in place of 375, the bulk and shear moduli are 31.0 and 23.8 GPa, and single strains' stiffnesses move by up to 7%."]}}, "run_times": {"this_calculation": ["r²SCAN relaxation in a fixed cell for the elastic constants, 5 runs (3 atoms, 5,292 k-points): from 27 s (4 steps) to 2.6 min (5 steps) on 16 vCPUs (Intel Xeon), summing to 8.6 min.", "HSEsol relaxation in a fixed cell for the elastic constants, 4 runs (3 atoms, 375 k-points): from 78 s (1 step) to 3.9 min (3 steps) on 16 vCPUs, summing to 11 min.", "r²SCAN single point for the elastic constants, 8 runs (3 atoms): from 5 s (375 k-points) to 6 s (576 k-points) on 4 vCPUs, summing to 43 s.", "r²SCAN single point for the elastic constants, 4 runs (3 atoms, 5,292 k-points): 9 to 25 s each on 16 vCPUs, summing to 64 s.", "HSEsol single point for the elastic constants, 4 runs (3 atoms, 576 k-points): 62 s to 2.3 min each on 16 vCPUs, summing to 6.7 min.", "Together these used 7.4 vCPU-hours."]}}